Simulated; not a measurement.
{"formula": "In2AlCrS6", "space_group": "C2/c", "property": "electric field gradients and quadrupole couplings", "method": {"name": "r²SCAN", "program": "dft", "known_error": "In our tests on 74 crystals, none a known magnet or with a U, 83 quadrupole couplings lay typically 10% from the measured ones, but small ones can be far off, and in four salts with nearly degenerate d orbitals Fe's Mössbauer splittings were mostly 1.6 to 3 times too large."}, "notes": ["The gradients are for atoms at rest. Vzz is the tensor's principal value of largest size. A coupling is the size of eQVzz/h, for the isotope's tabulated quadrupole moment Q (Stone, IAEA, INDC(NDS)-0833, 2021). A site's number counts its element's sites in the structure's order.", "Spin–orbit coupling is left out, which can move the gradients at and beside In. In our tests it moved some heavy elements' by next to nothing, and Bi's in Bi₂Se₃ by over half.", "The gradients are those of the magnetic state, whose order, uneven filling of the orbitals or slight distortion can give a site a gradient or an asymmetry that the structure's symmetry forbids. Where it makes a site's atoms differ, the largest is given. An NQR line leaves out the hyperfine field of that order, which would split it.", "The remaining notes are on the crystal's structure and ground state.", "r²SCAN can choose the wrong magnetic order, or give one to a crystal that really has none."], "caution": "Some of these results are doubtful; see the notes after them.", "values": {"sites": {"In": {"Vzz_1e21_V_per_m2": -7.07, "asymmetry": 0.79, "isotope": "115In", "quadrupole_coupling_size_MHz": 132, "highest_NQR_line_MHz": 20.8}, "Al": {"Vzz_1e21_V_per_m2": -1.2, "asymmetry": 0.07, "Vzz_axis": "towards a neighbouring S", "isotope": "27Al", "quadrupole_coupling_size_MHz": 4.25, "highest_NQR_line_MHz": 1.27}, "Cr": {"Vzz_1e21_V_per_m2": 1.75, "asymmetry": 0.18, "isotope": "53Cr", "quadrupole_coupling_size_MHz": 6.35, "highest_NQR_line_MHz": 3.19}, "S1": {"Vzz_1e21_V_per_m2": 5.52, "asymmetry": 0.4, "isotope": "33S", "quadrupole_coupling_size_MHz": 9.26, "highest_NQR_line_MHz": 4.75}, "S2": {"Vzz_1e21_V_per_m2": -10.5, "asymmetry": 0.89, "isotope": "33S", "quadrupole_coupling_size_MHz": 17.6, "highest_NQR_line_MHz": 9.91}, "S3": {"Vzz_1e21_V_per_m2": -14.2, "asymmetry": 0.12, "isotope": "33S", "quadrupole_coupling_size_MHz": 23.9, "highest_NQR_line_MHz": 12.0}}}, "structure": {"cell": {"a": 12.05, "b": 11.002, "c": 6.384, "beta": 99.16}, "sites": [["In", "8f", 0.1826, 0.0991, 0.2923], ["Al", "4e", 0, 0.7507, 0.25], ["Cr", "4e", 0, 0.416, 0.25], ["S", "8f", 0.1041, 0.4158, 0.6128], ["S", "8f", 0.1145, 0.2775, 0.0875], ["S", "8f", 0.1266, 0.1018, 0.6431]], "relaxed_in": "r²SCAN", "starting_structure": "a calculated one from the Alexandria database"}, "ground_state": {"method": "r²SCAN", "program": "dft", "energy_above_hull_meV_per_atom": 62, "magnetic_order": "antiferromagnetic"}, "notes_on_the_results": {"notes": ["By Löwdin's projections, Al's p orbital along the axis of Vzz holds 0.58 electrons, and the two across it 0.56 each on average. These counts move charge from anions to cations, so they compare only between sites with like neighbours, and to about 0.03 electron. In our tests an imbalance of under 0.2 electron followed the gradient poorly.", "Where the asymmetry is near 1, Vzz's sign and axis say little.", "The remaining notes are on the crystal's structure and ground state.", "Without a U, the gap in r²SCAN of a compound with moments on an open d shell can be several times too narrow."]}, "run_times": {"this_property": ["r²SCAN single point with electric field gradients (40 atoms, 48 k-points, spin-polarised): 72 s on 16 vCPUs (AMD EPYC).", "r²SCAN single point (40 atoms, 48 k-points, spin-polarised): 1.7 min on 16 vCPUs (AMD EPYC).", "Together these used 47 vCPU-minutes."]}}